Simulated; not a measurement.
{"formula": "MnPd14Sn", "space_group": "P4/mmm", "property": "plasma frequency and Fermi velocity", "method": {"name": "r²SCAN", "program": "The DFT code and BoltzTraP2 26.3.1", "known_error": "In our tests on 28 metals, its plasma frequencies missed the measured ones by 13% in the median and were mostly too high, most of all in the magnets Fe and FeSn, at 1.7 and 2.6 times the measured."}, "notes": ["BoltzTraP2 interpolated the bands from 10115 irreducible k-points. The sums over the Fermi surface are at 300 K, without spin–orbit coupling. The plasma frequency is Drude's, unscreened. All electrons are taken to have one mean free path λ, which isn't calculated. Correlations that make electrons heavier are left out.", "These are the figures of the magnetic order that is given, and can change much with that order.", "The remaining notes are on the crystal's structure and ground state.", "r²SCAN can give a metal moments that are too large, or that the real one lacks, and can choose the wrong order."], "caution": "The crystal's structure or ground state is in some doubt; see the notes after the results.", "structure": {"cell": {"a": 5.573, "c": 7.817}, "sites": [["Mn", "1a", 0, 0, 0], ["Pd", "1b", 0, 0, 0.5], ["Pd", "1d", 0.5, 0.5, 0.5], ["Pd", "2e", 0, 0.5, 0.5], ["Pd", "2f", 0, 0.5, 0], ["Pd", "8r", 0.2485, 0.2485, 0.2487], ["Sn", "1c", 0.5, 0.5, 0]], "relaxed_in": "r²SCAN", "starting_structure": "a calculated one from the Alexandria database"}, "values": {"plasma_frequency_eV": 4.34, "rms_fermi_velocity_1e5_m_per_s": 3.28, "resistivity_times_mean_free_path_1e-16_ohm_m2": 10.2, "lowest_plasma_frequency_eV": 3.97, "highest_plasma_frequency_eV": 4.51, "resistivity_times_mean_free_path_along_best_axis_1e-16_ohm_m2": 9.59, "resistivity_times_mean_free_path_along_worst_axis_1e-16_ohm_m2": 11.7, "spin_polarisation_of_current_percent": 5}, "ground_state": {"method": "r²SCAN", "program": "dft", "energy_above_hull_meV_per_atom": 11, "magnetic_order": "ferromagnetic", "kind_of_order_is_decided_in_this_method": false}, "notes_on_the_results": {"notes": ["The plasma frequency is 4.51 eV in the ab plane and 3.97 along c, with a root mean square of 4.34.", "The resistivity times λ is 9.59 × 10⁻¹⁶ Ω m² in the ab plane and 11.7 along c, with a harmonic mean of 10.2.", "The mean plasma frequency is 3.14 eV for the majority spin and 2.99 eV for the minority spin, which add in squares. In these sums the two spins have 0.41 and 0.60 states per eV and atom, with root-mean-square velocities of 3.74 and 2.93 × 10⁵ m/s. With one relaxation time, the current's spin polarisation is 5%, in favour of the majority spin.", "The remaining notes are on the crystal's structure and ground state.", "The magnetic order is undecided, since the lowest states are too close to rank with confidence."]}, "run_times": {"this_property": ["r²SCAN single point with band energies, 77 runs (16 atoms, 864 k-points, spin-polarised): from 44 s (bands at 40 k-points) to 2.9 min (bands at 260 k-points) on 16 vCPUs, summing to 1.8 h.", "BoltzTraP2, band interpolation and Boltzmann transport, 5 runs (16 atoms, 36 bands): from 9 s (40 irreducible k-points) to 51 s (1,404 irreducible k-points) on 4 vCPUs (AMD EPYC), summing to 2.1 min.", "BoltzTraP2, band interpolation and Boltzmann transport, 2 runs (16 atoms, 36 bands): 91 s (3,672 irreducible k-points) and 9.3 min (10,115 irreducible k-points) on 32 vCPUs (Intel Xeon).", "Together these used 35 vCPU-hours."]}}